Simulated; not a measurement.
{"formula": "As2Se3", "space_group": "P-1", "property": "point defect", "of": {"defect": "Al on As's site", "site": ["As", "2i", 0.3925, 0.6878, 0.6667]}, "method": {"name": "r²SCAN+rVV10 supercell at one k-point, searched from several starting structures in PBEsol, corrected for its size, and set against HSE06's band edges", "program": "VASP 6.6.1, with our DFT code for the band edges and the permittivity, and pydefect 0.10.1 for the correction"}, "notes": ["Only the nearest neighbours are listed, so longer bonds may be left out.", "The remaining notes are on the crystal's structure and ground state.", "The gap in r²SCAN+rVV10 is typically 20 to 30% too narrow, by our tests."], "values": {"host_band_gap_eV": 1.9, "stable_charges": [0, -1, -2], "further_charges_may_be_stable": true, "transition_levels": [{"charges": "0/-1", "above_valence_band_eV": 1.06, "below_conduction_band_eV": 0.84}, {"charges": "-1/-2", "above_valence_band_eV": 1.5, "below_conduction_band_eV": 0.4}], "formation_energy_with_fermi_level_at_valence_band_top_eV": {"0": 1.41, "-1": 2.46, "-2": 3.96}, "formation_energy_with_fermi_level_in_mid_gap_eV": 1.41, "growth_for_these_energies": {"favours_the_defect": "most", "chemical_potentials_from_elements_at_0_K_eV": {"Al": -2.26, "As": -0.07}, "in_equilibrium_with": ["solid Al₂Se₃ from the Materials Project"]}, "unpaired_electrons": {"0": 0, "-1": 1, "-2": 0}}, "structure": {"cell": {"a": 6.063, "b": 9.103, "c": 10.547, "alpha": 102.12, "beta": 102.63, "gamma": 89.73}, "sites": [["As", "2i", 0.0573, 0.1292, 0.1643], ["As", "2i", 0.1786, 0.8173, 0.3373], ["As", "2i", 0.3925, 0.6878, 0.6667], ["As", "2i", 0.3942, 0.3701, 0.8275], ["Se", "2i", 0.0545, 0.2848, 0.8804], ["Se", "2i", 0.0854, 0.0779, 0.3829], ["Se", "2i", 0.2316, 0.3792, 0.2438], ["Se", "2i", 0.2604, 0.4275, 0.6104], ["Se", "2i", 0.3219, 0.7824, 0.8853], ["Se", "2i", 0.4955, 0.881, 0.2551]], "relaxed_in": "r²SCAN+rVV10", "starting_structure": "a guess, made by putting other elements into another crystal's structure, and relaxing or resizing it with learned potentials"}, "ground_state": {"method": "r²SCAN+rVV10", "program": "our DFT code", "energy_above_hull_meV_per_atom": 21, "magnetic_order": "none"}, "notes_on_the_results": {"notes": ["Charges from 0 to −2 were calculated, in a supercell of 60 atoms whose images lie 11.0 Å apart. There, at one mean-value k-point, away from Γ, VASP relaxed twelve defect structures with PBEsol, and then, with r²SCAN+rVV10, the best at each charge that the defect held. A relaxation stops, often at its first step in the second functional, once it is predicted to gain under 4 meV more in the first or 8 meV in the second, and that gain is counted. One that runs out of steps may have up to 50 meV left. The size correction (after Kumagai and Oba) uses a static permittivity of 7.2 to 10.2 by axis. Of the four sites that As has, only three were calculated.", "Aligned by the mean electrostatic potential, HSE06's valence-band top lies 0.22 eV below r²SCAN+rVV10's, and its conduction-band bottom 0.27 eV above r²SCAN+rVV10's, whose gap is 1.41 eV with the supercell's settings. Unless it is said below, a deep level stays put while those edges move, so its depth changes by that edge's shift.", "At a charge of −2, it has 4 Se at 2.32 to 2.38 Å, where As had 3 Se at 2.41 Å, and lies 0.7 Å off the site, and one Se atom has moved 1.9 Å towards the defect's site. At a charge of −1, with one unpaired electron and 60% of the atoms' spin on one As, it has 4 Se at 2.39 Å, where As had 3 Se at 2.41 Å, and lies 0.5 Å off the site, and one Se atom has moved 1.3 Å towards the defect's site. At a charge of 0, it has 3 Se at 2.30 Å, where As had 3 Se at 2.41 Å, and lies 0.9 Å off the site.", "At a charge of −1 the defect can capture a hole from the valence-band top, which frees 1.06 eV. Its luminescence isn't settled, since with the atoms held the charge of 0 didn't stay on the defect, so these numbers are only for information. The atoms then move, by 15.6 amu^½ Å in mass-weighted distance, and give 0.70 eV to phonons, so the emission peaks at 0.36 eV. By the forces that set off that motion, the phonons' mean energy is 8 meV, and so the Huang–Rhys factor is 89. That makes the band 0.17 eV wide at half its height in the cold, and 0.45 eV at 300 K. The two states' parabolas cross 0.05 eV up, which is the classical barrier to capture without light. Any error in HSE06's gap passes into these energies.", "It didn't settle on every site, so a lower one may have been missed. No run was made at a positive charge, since the search stops where PBEsol shows no level of the defect's own for more holes, so such a state isn't ruled out.", "The remaining notes are on the crystal's structure and ground state.", "The crystal lies 21 meV per atom above another structure of this formula, a measured one (COD 9011471) in space group P2_1/c."], "on_the_method": {"known_error": "This sort of defect wasn't checked systematically, but donors' levels deeper than 0.1 eV were 0.4 eV from measured ones on average, and anion vacancies' 0.6 eV; formation energies were 0.5 eV off for Schottky and Frenkel pairs, nearly all in halides, and a like calculation of neutral oxygen vacancies was 0.8 eV off."}}, "run_times": {"this_property": ["Our DFT code, r²SCAN single point (20 atoms, 24 k-points): 25 s on 4 vCPUs (AMD EPYC).", "Our DFT code, r²SCAN single point (20 atoms, 72 k-points): 20 s on 16 vCPUs (AMD EPYC).", "Our DFT code, r²SCAN single point with band energies, 3 runs (20 atoms, 24 k-points): from 15 s (bands at 15 k-points) to 26 s (bands at 84 k-points) on 16 vCPUs (AMD EPYC), summing to 61 s.", "Our DFT code, HSE06 single point with band energies (20 atoms, 30 k-points, bands at 4 k-points): 6.8 min on 32 vCPUs (Intel Xeon).", "Our DFT code, r²SCAN single point with band energies (20 atoms, 45 k-points, bands at 4 k-points): 17 s on 16 vCPUs (Intel Xeon).", "Our DFT code, r²SCAN DFPT Γ-point phonons, permittivity and Born charges with their ground state (20 atoms, 36 k-points, further k-points of its own for the field's response): 4.5 min on 16 vCPUs (Intel Xeon).", "pydefect, finite-size charge corrections, 11 runs: 2 to 3 s each on 4 vCPUs (AMD EPYC), summing to 24 s.", "Its runs, timed or not, include those on the perfect crystal, and any on an element, but not those behind its hull of competing phases."]}}